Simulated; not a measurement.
{"formula": "LaCoAl", "space_group": "Pbcm", "property": "Bader charges", "method": {"name": "r²SCAN, with Bader's analysis of the density", "program": "our DFT code", "known_error": "In our tests on over 100 crystals, our DFT code's and VASP's mean charges of an element differed by 0.01 e in the median, and by about 0.3 e at most, in perchlorates, where our DFT code's match a calculation with all the electrons."}, "notes": ["Sites are numbered by element in the order of the structure's list, and are given only where an element's atoms differ by 0.05 e or more.", "A range is over the atoms of one site, which the magnetic order or its distortion makes unlike.", "A Bader charge is not an oxidation state: in a salt it's usually smaller, and in an alloy it also counts how the atoms share the space.", "Our own script averages the atoms' charges, and gives any maximum of the density on a bond between two like atoms of a non-metal or metalloid to those atoms.", "Electrons between the atoms, as in an electride, count as an atom's unless the density has a maximum there.", "The remaining notes are on the crystal's structure and ground state.", "r²SCAN puts the magnetic metals Cr, Fe and Co too low in energy beside many of their compounds, so one that has been made can seem unstable, most of all where that element is among its competing phases.", "r²SCAN can give a metal moments that are too large, or that the real one lacks, and can choose the wrong order."], "caution": "The crystal's structure or ground state is in some doubt; see the notes after the results.", "structure": {"cell": {"a": 5.738, "b": 7.676, "c": 5.444}, "sites": [["La", "4d", 0.1478, 0.0889, 0.25], ["Co", "4d", 0.3637, 0.4791, 0.25], ["Al", "4c", 0.5982, 0.25, 0]], "relaxed_in": "r²SCAN", "starting_structure": "a calculated one from the Alexandria database"}, "values": {"mean_charges_e": {"La": 1.1, "Co": -1.83, "Al": 0.73}, "charges_of_unlike_sites_e": {"Al": {"from": 0.69, "to": 0.78}}, "mean_basin_volumes_Å3": {"La": 23.6, "Co": 22.6, "Al": 13.8}}, "ground_state": {"method": "r²SCAN", "program": "our DFT code", "energy_above_hull_meV_per_atom": 107, "magnetic_order": "antiferromagnetic"}, "notes_on_the_results": {"notes": ["The remaining notes are on the crystal's structure and ground state.", "Another structure of this formula, one built by analogy with a form of CeCoAl, in space group C2/m, lies 55 meV per atom below the crystal.", "In its magnetic order, a distortion shifts atoms by up to 0.01 Å, which is averaged out in the structure that is given."]}, "run_times": {"this_property": ["Our DFT code, r²SCAN single point with Bader charges (24 atoms, 210 k-points, spin-polarised): 2.2 min on 16 vCPUs (Intel Xeon)."]}}